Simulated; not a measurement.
{"formula": "CuSeO3", "space_group": "Pnma", "property": "band gap", "method": {"name": "HSE06, without phonons or spin–orbit coupling", "program": "dft", "known_error": "In our tests on nine magnetic oxides of copper, HSE06's gap was always wider than the measured one, by 1.4 eV on average."}, "notes": ["The least direct gap is taken within one spin.", "HSE06's band edges were sought on its k-mesh, at points where the ground state's bands lie at or near their edges, and where its own levels pointed to a narrower gap. So a place that symmetry doesn't fix is usually taken from those bands, and is only rough.", "Excitations within a partly filled d shell can absorb light far below this gap.", "Coordinates of k are in the reciprocal axes of the conventional cell.", "The remaining notes are on the crystal's structure and ground state.", "A real form can lie above another if it is made at high pressure or temperature. DFT can also misrank two forms, as r²SCAN puts rutile above anatase, and hcp Co above bcc.", "r²SCAN binds monovalent Cu in oxides too weakly against divalent Cu and the metal, by about 0.1 eV for each Cu atom in our test against measurement. So it makes Cu₂O unstable against CuO and Cu, though the real one is stable.", "r²SCAN can choose the wrong magnetic order, or give one to a crystal that really has none."], "values": {"band_gap_eV": 3.11, "gap_type": "between opposite spins", "valence_top_at": "near k = (0.29, 0.41, 0.03)", "conduction_bottom_at": "Γ", "least_direct_gap_eV": 3.54, "least_direct_gap_at": "Γ", "sizes_of_the_largest_moments_within_atomic_spheres_μB": {"Cu": 0.75, "O": 0.1}}, "measured": ["Measured on CuSeO3 (phase not stated): band gap 3.9 eV.", "Measured on CuSeO3 (P21/c): ordered moment 0.73 μB (for Cu, the larger of two copper sites' moments, at 1.5 K, by neutron diffraction, on a powder and a single crystal).", "Measured on SeCuO3 (monoclinic, P21/c): ordered moment 0.46 μB (for Cu, 1.5 K, neutron diffraction)."], "structure": {"cell": {"a": 6.073, "b": 7.24, "c": 5.356}, "sites": [["Cu", "4a", 0, 0, 0], ["Se", "4c", 0.0453, 0.25, 0.4937], ["O", "4c", 0.068, 0.25, 0.1664], ["O", "8d", 0.2056, 0.0685, 0.5846]], "relaxed_in": "r²SCAN", "starting_structure": "a calculated one from the Materials Project"}, "ground_state": {"method": "r²SCAN", "program": "dft", "energy_above_hull_meV_per_atom": 16, "band_gap_eV": 1.08, "magnetic_order": "ferromagnetic"}, "notes_on_the_results": {"notes": ["The valence top is in the majority spin, and the conduction bottom in the other.", "The remaining notes are on the crystal's structure and ground state.", "The crystal lies 16 meV per atom above another structure of this formula, one from the Materials Project in space group Pbca."]}, "run_times": {"this_property": ["HSE06 single point with band energies (20 atoms, 36 k-points, bands at 2 k-points, spin-polarised): 78 s on 16 vCPUs (Intel Xeon)."]}}